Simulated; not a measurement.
{"formula": "Mg3HgO4", "space_group": "Pmn2_1", "property": "second-order optical susceptibility", "method": {"name": "r²SCAN perturbation theory to third order, for the electrons at low frequency with the ions held", "program": "The DFT code, with our own scripts for the figures over directions", "known_error": "In our tests on 17 crystals with gaps over 1.5 eV in r²SCAN, a main entry was typically 15% from the one measured with infrared light and at worst 3 times it, in NaNO₂, and small entries were far rougher."}, "notes": ["The response has local fields but no excitons, and keeps r²SCAN's own gap, which is about 1.7 eV on its k-mesh, though a mesh can miss the band edges.", "d is half of χ⁽²⁾, in Voigt's notation with x, y and z along a, b and c. Symmetry, and Kleinman's at low frequency, gives the entries that aren't listed, and all change sign in the inverted crystal.", "A powder's d is Kurtz and Perry's root mean square over orientations, which ignores phase matching. The largest d is a size, without its sign.", "The tests that give the known error had no compound of Hg.", "The values leave out spin–orbit coupling.", "The remaining notes are on the crystal's structure and ground state.", "The gap in r²SCAN is typically 20 to 30% too narrow, by our tests."], "structure": {"cell": {"a": 6.709, "b": 5.802, "c": 5.372}, "sites": [["Mg", "2a", 0, 0.1748, 0], ["Mg", "4b", 0.2488, 0.6645, 0.9991], ["Hg", "2a", 0, 0.8349, 0.4976], ["O", "2a", 0, 0.2065, 0.3661], ["O", "2a", 0, 0.8409, 0.9268], ["O", "4b", 0.225, 0.3499, 0.8647]], "relaxed_in": "r²SCAN", "starting_structure": "a calculated one from the Alexandria database"}, "values": {"powder_d_pm_per_V": 3.46, "largest_d_with_pump_and_harmonic_polarised_alike_pm_per_V": 8.29, "light_polarised_for_that_d": "along c", "d_pm_per_V": {"d33": -8.29, "d32": 1.87, "d31": 1.86}, "refractive_indices_for_light_polarised": {"along a": 1.949, "along b": 1.916, "along c": 1.987}, "miller_ratio_pm_per_V": 0.156}, "ground_state": {"method": "r²SCAN", "program": "dft", "energy_above_hull_meV_per_atom": 128, "magnetic_order": "none"}, "notes_on_the_results": {"notes": ["Miller's ratio is the powder's d over the cube of the mean linear susceptibility. The run bounds its own numerical error at 0.03 pm/V in an entry of d."]}, "run_times": {"this_property": ["r²SCAN DFPT Raman tensors and χ⁽²⁾ with their ground state (16 atoms, 80 k-points, 294-point k-mesh for the density and further k-points of its own for the field's response): 7.5 min on 16 vCPUs (Intel Xeon)."]}}